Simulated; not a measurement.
{"formula": "VOF", "space_group": "Ama2", "property": "band gap", "method": {"name": "HSE06, without phonons or spin–orbit coupling", "program": "dft", "known_error": "In our tests on seven magnetic oxides of Ti or V, HSE06's gap was 0.9 to 2.2 eV wider than the measured one."}, "notes": ["HSE06 can hold up moments and open a false gap in a compound that is really a metal, as many with one d electron or a mixed valence are.", "The remaining notes are on the crystal's structure and ground state.", "r²SCAN+U can choose the wrong magnetic order, or give one to a crystal that really has none."], "values": {"band_gap_eV": 2.15, "gap_type": "direct", "valence_top_at": "Γ", "conduction_bottom_at": "Γ", "least_direct_gap_eV": 2.15, "sizes_of_the_largest_moments_within_atomic_spheres_μB": {"V": 1.52}}, "structure": {"cell": {"a": 12.301, "b": 6.564, "c": 6.537}, "sites": [["V", "4a", 0, 0, 0], ["V", "4b", 0.25, 0.0073, 0.0604], ["V", "8c", 0.1244, 0.4687, 0.0302], ["O", "4a", 0, 0, 0.7125], ["O", "4b", 0.25, 0.4923, 0.8461], ["O", "8c", 0.1243, 0.1829, 0.0295], ["F", "4a", 0, 0, 0.3208], ["F", "4b", 0.25, 0.4757, 0.2415], ["F", "8c", 0.1255, 0.2905, 0.5286]], "relaxed_in": "r²SCAN+U (U = 1 eV on V)", "starting_structure": "a calculated one from the Alexandria database"}, "ground_state": {"method": "r²SCAN+U", "program": "dft", "energy_above_hull_meV_per_atom": 8, "band_gap_eV": 0.71, "magnetic_order": "ferromagnetic"}, "notes_on_the_results": {"notes": ["Both edges belong to the majority spin.", "The remaining notes are on the crystal's structure and ground state.", "The crystal lies 8 meV per atom above another structure of this formula, one from our own calculations in space group Pmn2_1."]}, "run_times": {"this_property": ["HSE06 single point with band energies (24 atoms, 36 k-points, bands at 4 k-points, spin-polarised): 97 s on 16 vCPUs (AMD EPYC)."]}}